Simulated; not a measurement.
{"formula": "Cu3(AsO4)2", "space_group": "P2_1/c", "property": "refractive index and optical absorption", "method": {"name": "r²SCAN by independent particles, moved to HSE06's gap, without excitons, local fields, phonons or spin–orbit coupling", "program": "dft", "known_error": "We have no test on magnets, and in our tests on 54 other crystals with direct gaps over 1.2 eV, it missed the refractive index measured below the gap by 3% on average."}, "notes": ["The onsets share the error of HSE06's gap. In our tests on nine magnetic oxides of copper, HSE06's gap was always wider than the measured one, by 1.4 eV on average.", "Coordinates of k are in the reciprocal axes of the conventional cell.", "The remaining notes are on the crystal's structure and ground state.", "r²SCAN can choose the wrong magnetic order, or give one to a crystal that really has none."], "caution": "Some of these results are doubtful; see the notes after them.", "values": {"refractive_index_at_long_wavelengths": 1.94, "electronic_permittivity": 3.76, "refractive_index_at_589_nm": 1.99, "refractive_index_at_589_nm_by_polarisation": {"at 25° from a": 1.97, "along b": 1.98, "at 47° from c": 2.03}, "birefringence_at_long_wavelengths": 0.045, "birefringence_at_589_nm": 0.055, "abbe_number": 23, "onset_of_direct_absorption_at_1_per_μm_eV": 3.92, "onset_above_band_gap_eV": 0.13, "onset_of_direct_absorption_at_10_per_μm_eV": 3.97, "direct_absorption_at_589_nm_per_μm": 0, "efficiency_of_an_ideal_solar_cell_0.5_μm_thick_by_direct_absorption_percent": 0.1}, "measured": ["Measured: refractive index 1.9 (lammerite, at 589 nm)."], "structure": {"cell": {"a": 5.416, "b": 11.589, "c": 5.092, "beta": 111.84}, "sites": [["Cu", "2a", 0, 0, 0], ["Cu", "4e", 0.3559, 0.1639, 0.7488], ["As", "4e", 0.2352, 0.6147, 0.1088], ["O", "4e", 0.0417, 0.1845, 0.4079], ["O", "4e", 0.2306, 0.0106, 0.7913], ["O", "4e", 0.2792, 0.5823, 0.805], ["O", "4e", 0.493, 0.1881, 0.1709]], "relaxed_in": "r²SCAN", "starting_structure": "a measured one from the Crystallography Open Database"}, "ground_state": {"method": "r²SCAN", "program": "dft", "energy_above_hull_meV_per_atom": 0, "magnetic_order": "antiferromagnetic"}, "notes_on_the_results": {"notes": ["Every transition is moved up by 2.60 eV, which makes the least direct gap 3.90 eV, as in HSE06. The band gap in HSE06 is 3.79 eV, and without phonons nothing is absorbed between the two.", "The transition across r²SCAN's least direct gap, at the zone-boundary point k = (0, 0.5, 0.5), is forbidden or nearly so: its Kane energy 2|p|²/m is under 0.01 eV. No transition at that point up to 3.0 eV higher has a mean Kane energy of 1 eV. But absorption is strong just above that gap, so the transition across the least direct gap doesn't describe the edge.", "The polarisations' onsets lie close together: their spread, from where one reaches 1 per μm to where all do, is 0.03 eV.", "Up to 11 eV, the mean ε₂, smoothed, has peaks of 2.6 at 4.9 eV and 3.0 at 8.1 eV.", "The shift exceeds the gap that it corrects, so the strength of the absorption near the edge is uncertain. Where that absorption is strong, the index is uncertain too, even at long wavelengths. In a magnet one shift for all transitions is crude, and those within an ion's own shell, which colour many such crystals, are missing.", "The remaining notes are on the crystal's structure and ground state.", "Without a U, the gap in r²SCAN of a compound with moments on an open d shell can be several times too narrow."]}, "run_times": {"this_property": ["HSE06 single point with band energies (26 atoms, 24 k-points, bands at 6 k-points, spin-polarised): 1.7 min on 16 vCPUs (AMD EPYC).", "r²SCAN single point with independent-particle optics, 2 runs (26 atoms, 140 k-points, spin-polarised): 80 s (1 k-point for the optics, 33 empty bands) and 35 min (69 empty bands) on 16 vCPUs (AMD EPYC).", "Together these used 10 vCPU-hours."]}}